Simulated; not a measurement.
{"material": "amorphous SiO₂/largely crystalline HfO₂ with an oxide layer of 75% Ag and 25% Ti", "family": "dipole layers between amorphous silica and largely crystalline hafnia", "design": {"dopant": "Ag", "codopant": "Ti", "share": 25}, "added_cations_1e14_per_cm2": {"Ag": 5.44, "Ti": 1.81}, "method": "Learned potentials made this structure. NEP89 quenched the two films, and PET-MAD relaxed them, and then, with every mass set to 25 u, melted the middle of the stack at 5000 K, held it at 3200 K for 4.5 ps, cooled it to 1400 K in 9 ps and then to 100 K, and relaxed it. r²SCAN at 500 eV (PAW, Γ point, dipole correction) then relaxed it for up to 12 steps, towards 0.12 eV/Å. Atoms tagged 0 stayed where the potentials put them, and those tagged 2 moved as one body. The undoped stacks' and crystalline oxides' values were calculated beforehand in the DFT code, with the same PAW files. A threshold shift is the vacuum step of a blank, which is the same stack with a layer of HfO₂, less this stack's.", "check_against_measurements": "This method missed its check: for six elements, differences between mean shifts were 0.32 V off, where 0.25 was allowed and predicting no change gives 0.44. That supports a large change's direction, and not its size. The other quantities are unchecked. No measured shift was compared for Ag. Measured with Ti alone, in other stacks: about +0.25 V for 1 nm of its oxide (Maeng et al., Applied Physics Letters 96, 082905, 2010).", "limits": "There is no silicon channel, gate metal or fixed charge, and the layer was put at the interface by hand. The potentials have no explicit long-range electrostatics. PET-MAD's energies favour large dipoles more than r²SCAN's do, so it probably exaggerates differences between layers. The slab's free faces can set its gap. The melt's height is fixed by an assumed volume for each oxide, which the added thickness mostly repeats.", "note": "This is one small glass. Its step scatters from glass to glass by 0.6 to 1.2 V, depending on the layer, so only the mean of many is a prediction. A state's shares are as the DFT code divides it among the atoms, and another division would give other shares.", "zero_of_the_shifts": "The blank only adds HfO₂ to HfO₂, which should shift nothing, yet its vacuum step lies 0.26 ± 0.05 V from that of the stack with no layer, for an unknown cause. So the zero of these shifts is unsure by about that much, and those from the blank were mostly more negative than the measured ones.", "threshold_shift_of_all_cells_V": {"mean": -0.882, "standard_error": 0.079, "cells": 122, "mean_from_the_stack_with_no_layer": -0.603}, "r2SCAN": {"vacuum_step_hafnia_less_silica_eV": -0.508, "slab_gap_eV": 2.217, "highest_filled_state_shares": {"O": 0.46, "Si": 0.0, "Hf": 0.03, "Ag": 0.51, "Ti": 0.0}, "lowest_empty_state_shares": {"O": 0.41, "Si": 0.03, "Hf": 0.02, "Ag": 0.49, "Ti": 0.04}, "threshold_shift_V": -1.152, "largest_force_left_eV_per_angstrom": 0.078, "dopants": {"Ag": {"effective_coordination_number": 3.52, "oxygen_bond_angstrom": 2.332, "share_of_its_oxygens_on_Si": 0.44, "share_of_its_oxygens_on_Hf": 0.78}, "Ti": {"effective_coordination_number": 3.89, "oxygen_bond_angstrom": 1.806, "share_of_its_oxygens_on_Si": 0.29, "share_of_its_oxygens_on_Hf": 0.57}}, "Si_O_Si_bridges": 43, "oxygens_on_one_Si": 10, "O_O_bonds": 0}, "structure_from_the_learned_potentials": {"cell_angstrom": [10.5, 10.5, 29.0], "elements": "O O O O O O Si O O O O Si O Si O O O O O O Si Si O O O Si O O Si Si O O Si O O O Si Si O O O Si O Si O Si O O O O O Si Si Si O O Si Si O Si O Si O Si O O O Si O O O Si O Hf Hf O O Hf O Hf Hf O O Hf O O Hf O O O O O Hf Hf Hf O O O O O O Hf O Hf O O O Hf O Hf O Hf Hf Hf O O Hf O O O O O O Hf O O O O O O O O Hf O O O Hf Hf O O Hf Hf O O O Ag O O Ag Ag O O Ti O Ag Ag Ag Ti O", "tags": "011100101001001010101011100101000010110010110100011001110010010011011101122211221122222221111111222122221222111221111121211112221121122121222111111111111111111", "positions_angstrom": [[5.513, 0.102, 5.797], [9.516, 0.487, 9.877], [0.913, 5.971, 13.535], [5.768, 5.504, 13.077], [1.048, 9.253, 6.56], [4.401, 6.578, 8.685], [4.342, 3.255, 9.868], [0.268, 1.223, 5.756], [9.097, 1.82, 14.685], [9.171, 1.807, 7.742], [7.974, 6.078, 5.628], [8.529, 3.336, 15.15], [6.774, 4.021, 6.606], [9.333, 6.546, 8.369], [8.368, 0.819, 12.135], [2.059, 8.61, 8.874], [8.378, 8.842, 11.041], [5.366, 3.629, 8.688], [9.184, 6.606, 9.975], [2.837, 3.448, 9.247], [5.22, 7.621, 9.608], [8.251, 4.642, 6.406], [4.651, 4.347, 11.01], [8.129, 6.452, 12.342], [3.333, 6.052, 12.538], [6.03, 10.327, 8.811], [4.247, 4.987, 6.643], [6.716, 0.182, 10.227], [10.263, 1.562, 8.894], [2.523, 8.615, 10.434], [8.074, 7.434, 7.815], [4.642, 2.486, 6.388], [9.298, 1.867, 6.122], [9.106, 3.44, 5.684], [3.442, 9.233, 15.377], [2.879, 0.58, 6.296], [8.268, 10.464, 10.808], [1.716, 6.103, 12.15], [4.71, 0.629, 8.27], [7.489, 8.835, 5.701], [3.782, 0.586, 12.905], [4.408, 0.924, 6.68], [1.64, 7.538, 11.319], [3.146, 1.022, 11.495], [7.22, 0.104, 7.757], [4.436, 4.841, 12.518], [5.75, 8.758, 8.574], [9.016, 5.047, 7.795], [2.831, 7.26, 6.74], [1.935, 2.192, 11.512], [2.427, 10.18, 10.901], [1.318, 0.357, 6.676], [1.547, 7.996, 7.467], [1.614, 3.399, 10.374], [6.5, 7.044, 10.408], [1.442, 4.824, 11.132], [7.268, 7.373, 6.381], [4.265, 6.544, 7.063], [7.134, 6.844, 14.741], [5.257, 3.793, 7.075], [1.049, 0.831, 8.213], [7.287, 5.758, 13.554], [5.643, 7.14, 6.421], [7.098, 10.354, 6.145], [4.307, 1.786, 10.614], [4.107, 8.239, 10.615], [0.276, 7.023, 7.749], [8.002, 7.674, 15.844], [3.855, 3.645, 13.412], [0.241, 2.91, 9.67], [8.124, 0.929, 5.484], [8.035, 7.263, 10.942], [1.089, 10.141, 17.473], [0.508, 2.095, 23.086], [0.509, 7.35, 23.084], [5.762, 3.248, 23.507], [7.196, 7.616, 17.28], [5.633, 3.779, 17.979], [9.263, 8.499, 23.508], [9.26, 9.935, 21.98], [0.51, 0.623, 19.163], [9.283, 10.277, 19.897], [2.254, 8.497, 23.51], [7.508, 7.351, 23.089], [7.508, 0.846, 21.499], [4.008, 0.845, 21.497], [2.259, 4.684, 21.987], [5.759, 8.499, 23.516], [9.259, 6.057, 23.457], [5.633, 4.885, 19.845], [3.598, 2.512, 18.43], [6.892, 10.319, 17.616], [5.719, 8.756, 18.166], [2.534, 8.646, 17.304], [7.572, 0.766, 19.271], [9.228, 7.408, 19.172], [7.512, 3.572, 21.692], [4.009, 6.097, 21.502], [0.512, 6.088, 21.504], [5.812, 0.534, 15.174], [0.51, 3.562, 21.695], [4.008, 7.348, 23.088], [5.756, 0.808, 23.454], [2.258, 9.933, 21.979], [6.089, 2.123, 19.067], [0.509, 8.812, 21.686], [2.262, 6.055, 23.458], [5.76, 4.688, 21.983], [4.24, 7.529, 17.631], [4.131, 0.888, 19.361], [7.396, 2.764, 16.169], [5.758, 9.936, 21.985], [9.263, 4.686, 21.986], [7.57, 6.197, 19.313], [4.91, 3.49, 16.066], [9.25, 4.974, 19.906], [2.136, 3.918, 18.102], [2.104, 4.214, 15.963], [2.257, 3.244, 23.515], [7.261, 4.906, 17.853], [4.009, 3.571, 21.698], [2.091, 7.526, 19.059], [2.223, 4.976, 19.861], [3.998, 6.327, 19.364], [8.963, 1.15, 17.748], [9.258, 0.805, 23.452], [4.01, 8.819, 21.699], [0.508, 0.838, 21.5], [5.85, 7.403, 19.625], [0.846, 2.467, 18.637], [7.508, 6.098, 21.504], [0.621, 5.338, 17.744], [0.531, 5.755, 15.615], [9.259, 3.247, 23.512], [5.757, 6.057, 23.457], [5.83, 10.111, 19.859], [7.509, 2.102, 23.082], [0.387, 6.357, 19.437], [7.508, 8.819, 21.698], [2.258, 0.803, 23.451], [4.008, 2.098, 23.083], [7.756, 0.674, 16.004], [2.307, 0.002, 19.86], [1.737, 7.294, 16.105], [2.894, 1.526, 15.377], [9.098, 3.398, 18.228], [3.939, 4.991, 17.924], [9.81, 4.106, 15.711], [6.567, 1.021, 13.188], [9.865, 8.76, 17.529], [7.905, 4.311, 13.97], [9.444, 6.946, 15.911], [4.055, 0.248, 14.739], [8.24, 9.255, 15.476], [3.494, 7.14, 14.548], [0.595, 1.352, 15.771], [10.366, 1.688, 12.697], [3.465, 3.276, 15.171], [4.085, 10.061, 17.881]]}, "structure_after_r2SCAN": {"cell_angstrom": [10.5, 10.5, 29.0], "elements": "O O O O O O Si O O O O Si O Si O O O O O O Si Si O O O Si O O Si Si O O Si O O O Si Si O O O Si O Si O Si O O O O O Si Si Si O O Si Si O Si O Si O Si O O O Si O O O Si O Hf Hf O O Hf O Hf Hf O O Hf O O Hf O O O O O Hf Hf Hf O O O O O O Hf O Hf O O O Hf O Hf O Hf Hf Hf O O Hf O O O O O O Hf O O O O O O O O Hf O O O Hf Hf O O Hf Hf O O O Ag O O Ag Ag O O Ti O Ag Ag Ag Ti O", "tags": "011100101001001010101011100101000010110010110100011001110010010011011101122211221122222221111111222122221222111221111121211112221121122121222111111111111111111", "positions_angstrom": [[5.513, 0.102, 5.797], [9.526, 0.496, 9.862], [0.899, 6.117, 13.472], [5.743, 5.729, 13.039], [1.048, 9.253, 6.56], [4.401, 6.578, 8.685], [4.344, 3.32, 9.879], [0.268, 1.223, 5.756], [9.071, 2.242, 14.626], [9.171, 1.807, 7.742], [7.974, 6.078, 5.628], [8.544, 3.73, 15.21], [6.774, 4.021, 6.606], [9.333, 6.546, 8.369], [8.412, 0.876, 12.108], [2.059, 8.61, 8.874], [8.382, 8.896, 10.973], [5.366, 3.629, 8.688], [9.182, 6.624, 9.968], [2.837, 3.448, 9.247], [5.213, 7.629, 9.607], [8.251, 4.642, 6.406], [4.678, 4.471, 10.957], [8.14, 6.616, 12.34], [3.312, 6.167, 12.465], [6.03, 10.327, 8.811], [4.247, 4.987, 6.643], [6.717, 0.224, 10.216], [10.263, 1.562, 8.894], [2.532, 8.676, 10.423], [8.074, 7.434, 7.815], [4.642, 2.486, 6.388], [9.298, 1.867, 6.122], [9.106, 3.44, 5.684], [3.574, 9.508, 15.294], [2.879, 0.58, 6.296], [8.273, 10.508, 10.79], [1.698, 6.19, 12.093], [4.71, 0.629, 8.27], [7.489, 8.835, 5.701], [3.763, 0.72, 12.908], [4.408, 0.924, 6.68], [1.609, 7.629, 11.282], [3.148, 1.105, 11.484], [7.22, 0.104, 7.757], [4.452, 4.999, 12.457], [5.75, 8.758, 8.574], [9.016, 5.047, 7.795], [2.831, 7.26, 6.74], [1.922, 2.25, 11.495], [2.473, 10.246, 10.873], [1.318, 0.357, 6.676], [1.547, 7.996, 7.467], [1.6, 3.442, 10.357], [6.505, 7.061, 10.386], [1.43, 4.885, 11.09], [7.268, 7.373, 6.381], [4.265, 6.544, 7.063], [7.067, 7.257, 14.645], [5.257, 3.793, 7.075], [1.049, 0.831, 8.213], [7.234, 6.065, 13.565], [5.643, 7.14, 6.421], [7.098, 10.354, 6.145], [4.33, 1.863, 10.631], [4.109, 8.272, 10.606], [0.276, 7.023, 7.749], [8.026, 8.058, 15.708], [3.875, 3.783, 13.324], [0.237, 2.93, 9.645], [8.124, 0.929, 5.484], [8.038, 7.326, 10.906], [1.208, 10.562, 17.368], [0.654, 2.624, 22.952], [0.655, 7.879, 22.95], [5.908, 3.777, 23.373], [7.274, 8.05, 17.168], [5.798, 4.22, 17.785], [9.409, 9.029, 23.375], [9.406, 10.464, 21.846], [0.654, 1.087, 19.044], [9.42, 10.765, 19.772], [2.4, 9.027, 23.376], [7.654, 7.88, 22.955], [7.654, 1.375, 21.365], [4.154, 1.375, 21.363], [2.405, 5.213, 21.853], [5.905, 9.028, 23.382], [9.405, 6.586, 23.323], [5.799, 5.366, 19.689], [3.742, 2.961, 18.21], [7.065, 10.735, 17.533], [5.822, 9.224, 18.07], [2.621, 9.051, 17.192], [7.715, 1.261, 19.155], [9.349, 7.881, 19.004], [7.658, 4.101, 21.558], [4.155, 6.626, 21.368], [0.658, 6.618, 21.37], [5.876, 0.928, 15.105], [0.656, 4.092, 21.561], [4.154, 7.877, 22.954], [5.902, 1.337, 23.32], [2.404, 10.462, 21.845], [6.199, 2.585, 18.926], [0.655, 9.342, 21.552], [2.408, 6.584, 23.324], [5.906, 5.217, 21.849], [4.347, 7.986, 17.546], [4.269, 1.371, 19.207], [7.412, 3.133, 16.227], [5.904, 10.465, 21.851], [9.409, 5.215, 21.852], [7.681, 6.67, 19.155], [5.021, 3.992, 15.874], [9.372, 5.46, 19.765], [2.287, 4.388, 17.999], [2.194, 4.608, 15.865], [2.403, 3.774, 23.381], [7.39, 5.394, 17.676], [4.155, 4.1, 21.564], [2.195, 7.997, 18.938], [2.377, 5.463, 19.734], [4.155, 6.77, 19.233], [9.114, 1.603, 17.617], [9.404, 1.334, 23.319], [4.156, 9.348, 21.566], [0.654, 1.368, 21.367], [5.984, 7.89, 19.525], [1.015, 2.922, 18.522], [7.654, 6.627, 21.371], [0.742, 5.78, 17.647], [0.568, 6.134, 15.56], [9.405, 3.776, 23.378], [5.903, 6.586, 23.323], [5.954, 10.61, 19.729], [7.655, 2.631, 22.948], [0.504, 6.849, 19.308], [7.654, 9.349, 21.564], [2.404, 1.332, 23.317], [4.154, 2.627, 22.949], [7.816, 1.047, 15.892], [2.456, 0.49, 19.731], [1.763, 7.704, 15.993], [2.978, 1.848, 15.388], [9.228, 3.786, 18.269], [4.092, 5.443, 17.786], [9.859, 4.447, 15.762], [6.603, 1.162, 13.102], [9.899, 9.277, 17.367], [7.873, 4.679, 14.071], [9.449, 7.3, 15.725], [4.112, 0.573, 14.736], [8.266, 9.638, 15.319], [3.479, 7.499, 14.349], [0.656, 1.878, 15.746], [10.366, 1.82, 12.762], [3.532, 3.606, 15.12], [4.207, 10.529, 17.73]]}, "run_times": ["melt and quench of 2 cells with the learned potential PET-MAD, 64 runs (159 atoms): 2,038 to 5,096 s each on 4 vCPUs (AMD EPYC, Intel Xeon).", "r²SCAN relaxation, 122 runs (159 atoms): 91 to 1,051 s each on 16 vCPUs (AMD EPYC, Intel Xeon).", "HSE06 single point, 4 runs (159 atoms): 439 to 852 s each on 16 vCPUs (AMD EPYC, Intel Xeon)."]}